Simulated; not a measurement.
{"formula": "AsPO5", "space_group": "P2_12_12_1", "property": "pair of antisites", "of": {"defect": "O and P on each other's sites", "ends_as": "another defect, in which an exchanged atom lies far from the site that it was given", "charge": 0}, "method": {"name": "r²SCAN supercell, relaxed in a fixed cell", "program": "dft", "known_error": "It wasn't checked against measurement; in our tests larger cells changed it by up to 0.52 eV, and may change it by more where the two atoms aren't neighbours or leave their sites."}, "notes": ["Two nearby atoms of unlike elements, from among O and P, were exchanged in a supercell of 112 atoms that repeats every 11.8 Å, and all atoms were relaxed in the fixed cell.", "Only the neutral defect was calculated, though in a crystal with a gap a charged one may cost less.", "An element's sites are numbered in the order in which the structure lists them.", "The remaining notes are on the crystal's structure and ground state.", "The gap in r²SCAN is typically 20 to 30% too narrow, by our tests."], "structure": {"cell": {"a": 4.549, "b": 8.181, "c": 8.471}, "sites": [["As", "4a", 0.1229, 0.1501, 0.4017], ["P", "4a", 0.1121, 0.534, 0.7828], ["O", "4a", 0.0436, 0.5037, 0.9597], ["O", "4a", 0.0886, 0.82, 0.0394], ["O", "4a", 0.1571, 0.5964, 0.2465], ["O", "4a", 0.1636, 0.0206, 0.8216], ["O", "4a", 0.2136, 0.7117, 0.7521]], "relaxed_in": "r²SCAN", "starting_structure": "a measured one from the Crystallography Open Database"}, "values": {"energy_to_exchange_two_nearby_atoms_eV": 11.81}, "ground_state": {"method": "r²SCAN", "program": "dft", "energy_above_hull_meV_per_atom": 0, "magnetic_order": "none"}, "notes_on_the_results": {"notes": ["The cheapest pair that stays exchanged is O4–P (3.41 Å), whose exchange takes 11.81 eV.", "The exchanged P ends 1.1 Å from the site that it was given, so the energy is that of what the swap turns into, and not of a plain pair of antisites. The distances that shorten by 0.4 Å or more, to under 3.6 Å, are 1 O–P from 3.30 to 1.45 Å, 1 O–P from 2.51 to 1.58 Å, 1 O–P from 2.95 to 1.59 Å, 1 As–P from 3.90 to 3.06 Å, 1 As–P from 3.72 to 3.13 Å, 1 O–P from 3.30 to 2.82 Å and 14 more, which may include new bonds. In all, 2 O and 1 P move by 0.9 to 2.2 Å.", "The crystal's gap in r²SCAN is 3.26 eV, and the swap leaves 4.0 electrons in it, about 0.6 eV above the valence band, and 2.0 electrons in it, about 1.3 eV above the valence band. Further filled levels lie up to about 0.1 eV above the valence band.", "A learned potential (PET-OMat) gave DFT its first guesses, and found no other low minimum by pushing the atoms around this pair, leaving aside any in which it goes back. Also relaxed: O3–P (1.53 Å), 0.17 eV higher; O5–P (3.04 Å), 0.51 eV higher. O4–P (1.54 Å), O2–P (2.90 Å), O5–P (1.55 Å), O1–P (1.55 Å), O2–P (3.06 Å), O2–P (3.37 Å) and O1–P (3.17 Å) don't count, since on relaxing one of the two atoms goes back to its own site. But the exchange of O4–P (1.54 Å) then leaves another defect, with an atom of O 1.1 Å from the nearest O site. That takes only about 5.6 eV, on the relaxation's k-points and with no further check, so the crystal may disorder more easily than its swap suggests. A further pair was relaxed only with that potential, which puts O2–P (3.19 Å) higher, though it can misrank them. The relaxation kept any symmetry that the pair has, which may be all that stops its atoms from going back.", "The remaining notes are on the crystal's structure and ground state.", "An estimate puts this formula's other structure higher. It rests on a stored DFT result in the DFT code's r²SCAN+rVV10, shifted by a fit to the scale of the DFT code's r²SCAN. Only the shift depends on a structure that a learned potential relaxed."]}, "run_times": {"this_property": ["The learned potential PET-OMat, relaxations of a supercell with an antisite pair, 2 runs (112 atoms): 3.7 min (4 defect positions) and 4.8 min (7 defect positions) on 16 vCPUs.", "r²SCAN relaxation in a fixed cell, 14 runs (112 atoms, 9 k-points): from 69 s (7 steps) to 12 min (60 steps) on 16 vCPUs (AMD EPYC), summing to 51 min.", "r²SCAN single point, 26 runs (112 atoms): from 56 s (16 k-points) to 94 s (9 k-points, spin-polarised) on 16 vCPUs, summing to 30 min.", "r²SCAN single point, 2 runs (28 atoms): 15 s (36 k-points) and 28 s (64 k-points) on 4 vCPUs (AMD EPYC).", "Together these used 24 vCPU-hours.", "Its runs, timed or not, include those on the perfect crystal."]}}